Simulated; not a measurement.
{"formula": "LaPdBi", "space_group": "F-43m", "property": "relaxed structure and ground state", "method": {"name": "MS2", "program": "VASP 6.6.1", "in_general": "The crystal is relaxed with density functional theory in VASP, a plane-wave PAW code, using MS2, a meta-GGA functional, with spin. DFT starts from a learned potential's guess (PET-MAD or PET-OMat) where that lies near the starting structure, and from the starting structure too where the guess goes far. A few collinear magnetic orders are tried wherever a moment survives, and the relaxation keeps the starting symmetry unless such an order lowers it. All this is at 0 K, for perfectly ordered crystals, without zero-point energy, spin–orbit coupling, a Hubbard U or long-range dispersion forces. VASP gives the energies, forces and stresses, and our own optimiser moves the atoms and the cell, with the stress corrected for the finite cutoff. In our tests, runs on one structure settled in states up to 0.17 eV per atom apart, and volumes were up to 8% too small.", "caveats": ["Spin–orbit coupling, which is left out, may narrow or close this gap. In our tests on 266 insulators with bismuth, pooled over methods from PBE and r²SCAN to hybrids and G₀W₀, it took 0.45 eV off the gap in the median, and up to 1.7."]}, "structure": {"cell": {"a": 6.856}, "sites": [["La", "4a", 0, 0, 0], ["Pd", "4c", 0.25, 0.25, 0.25], ["Bi", "4b", 0.5, 0.5, 0.5]], "relaxed_in": "MS2", "starting_structure": "a calculated one from the Materials Project", "before_relaxation": {"space_group": "F-43m", "cell": {"a": 6.925}, "sites": [["La", "4a", 0, 0, 0], ["Pd", "4c", 0.25, 0.25, 0.25], ["Bi", "4b", 0.5, 0.5, 0.5]]}}, "values": {"volume_Å3_per_atom": 26.86, "density_g_per_cm3": 9.36, "formation_energy_eV_per_atom": -1.013, "band_gap_eV": 0.31, "least_direct_gap_eV": 0.6, "magnetic_order": "none"}, "notes_on_the_results": {"notes": ["Relaxed LaPdBi: space group F-43m, 3 atoms in the primitive cell, 26.86 Å³ per atom, 9.36 g/cm³", "Neighbours: La has 4 Pd at 2.97 Å and 6 Bi at 3.43 Å. Pd has 4 Bi at 2.97 Å and 4 La at 2.97 Å. Bi has 4 Pd at 2.97 Å and 6 La at 3.43 Å.", "Formation energy: −1.013 eV per atom, from double hcp La (space group P6_3/mmc), fcc Pd (space group Fm-3m, ferromagnetic in MS2, unlike the real metal) and rhombohedral Bi (space group R-3m).", "Magnetism: no moments survive from a start with parallel spins.", "Band gap (MS2): 0.31 eV, indirect, from Γ to a point near k = (0.73, 0, 0). The least direct gap is 0.60 eV, at Γ. Spin–orbit coupling, which is left out, may narrow or close this gap. In our tests on 266 insulators with bismuth, pooled over methods from PBE and r²SCAN to hybrids and G₀W₀, it took 0.45 eV off the gap in the median, and up to 1.7. Here k is in the reciprocal axes of the conventional cell."]}, "run_times": {"this_calculation": ["VASP, MS2 single point, 2 runs (3 atoms): 56 s (6×6×6 k-mesh) and 72 s (4×4×4 k-mesh, spin-polarised, light settings) on 4 vCPUs (AMD EPYC).", "The learned potential PET-OMat, finite-difference Hessian to precondition DFT's relaxation (3 atoms): 8 s on 4 vCPUs (Intel Xeon).", "VASP, MS2 relaxation (3 atoms, 5×5×5 k-mesh, 3 steps): 2.1 min on 4 vCPUs (AMD EPYC).", "VASP, MS2 single point with band energies (3 atoms, 6×6×6 k-mesh, bands at 77 k-points): 2.8 min on 4 vCPUs (Intel Xeon).", "Together these used 29 vCPU-minutes."]}}